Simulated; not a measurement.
{"step": "C2H6* → C2H5* + H*", "face": "Ti₅Si₃(0001)", "about": "Part of a network of reactions for the thermal atomic layer deposition of Ti5Si3 on itself. The slab was cut from the crystal at rev-vdW-DF2's lattice (a = 7.444, c = 5.105 Å), and is 7.7 Å thick, with its lowest 53% of atoms held and Si and Ti outermost. In rev-vdW-DF2 it had the lowest surface energy of 13 endings of 3 low-index faces that aren't polar, each in its smallest cell, at chemical potentials midway between those of the film's equilibria with its two neighbouring solids. It's a magnet in rev-vdW-DF2, with up to 0.3 μB on an atom, and the learned potentials that proposed its structures take no spin. In rev-vdW-DF2's tests of this slab with Cl, CO and an adatom, a finer k-mesh than the energies' moved an energy of adsorption by up to 0.005 eV (0.2%), and more held layers by 0.08 eV (3.8%), where the percentages are of those energies' mean size. The moments lie in the slab's held underside, and the calculated crystal has none. They vary by a few μB a cell with the method and the k-mesh, at little cost in energy. r²SCAN+rVV10 would make the clean slab a stronger magnet, and 10 meV an atom lower than without spin, but that state isn't used.", "method": "Plane-wave PAW DFT in our DFT code. rev-vdW-DF2 made the structures and vibrations, from starts that learned potentials proposed, and r²SCAN+rVV10, optB88-vdW and RPBE are single points on those structures. optB88-vdW is close kin to rev-vdW-DF2, so their agreement shows little, and RPBE has no dispersion, so it binds large fragments too weakly. A star marks what is adsorbed. Each fragment is alone in its cell on a clean face, where a film that grows is crowded and rough. Energies are electronic, with no zero-point energy unless they say so. The slab is Ti54Si36, with its lowest 48 atoms held, in a cell of 1.44 nm² by 25 Å, with a dipole correction. Its k-mesh is 2×2 shifted for structures and 3×3 shifted for energies, which are extrapolated from a Gaussian smearing of 0.2 eV. Each energy had a search for lower electronic states. rev-vdW-DF2's also tested for a magnet, and the other methods have spin only where it found one. Wavenumbers are with the slab held still, so by the reduced mass the stretch of a bond to one of its atoms is too low, by up to about half where that atom is much the lighter. Reactants and products are each at their lowest found, and apart, from runs that aren't among those timed here. Free molecules and solids were relaxed in rev-vdW-DF2 too, in cells and meshes of their own, and each method has one cutoff for them and the slab. Atoms count as bonded within 1.22 times the sum of their covalent radii plus 0.1 Å, and hollows of different stacking aren't told apart.", "search": "The learned potential PET-MAD began 18 scans and 40 guesses with the bonds half made, and refined the lowest, which it also tried at 24 other places. Another learned potential climbed from 32 copies of the lowest tops. DFT tried 4 of the lowest paths, and a lower one may exist. Moves between sites and conformers are taken to be faster than the step. One calculator jumped between all these structures, which is the likely cause of any warning on its trajectory's energy.", "known_errors": ["Against 15 barriers of small molecules on Ru, Rh, Ir and NiAl, derived from measurements (three are those of functionals that match molecular beams, one of them RPBE), the mean absolute error was 0.41 eV (46% of the mean size) in rev-vdW-DF2, 0.50 (55%) in r²SCAN+rVV10, 0.35 (39%) in optB88-vdW and 0.16 (18%) in RPBE. On average rev-vdW-DF2 put the 7 from the gas 0.56 eV (77%) too low, the 5 splittings on the surface 0.29 eV (31%) too low and the 3 recombinations 0.28 eV (22%) too high. In rev-vdW-DF2, 29 differences between them of over 0.2 eV (0.87 on average) were 58% off, and 86% had the right sign. So rev-vdW-DF2 missed our pass mark (0.2 eV and 25%, with differences under 50% off and 85% right in sign). RPBE met it. Trends between faces are barely tested. No measured case had a halogen, a precursor or a large ligand, or was on Mo or a silicide.", "A random 162 steps were searched again on PET-MAD alone, about three times as hard and from another seed. In rev-vdW-DF2 its top was over 0.1 eV lower (about 14% of a typical barrier) in 24, and that much higher in 11. Only 10 of the lower ones were converged saddles that lead to the products, and those were at most 0.5 eV lower.", "As a test of the program alone, VASP made r²SCAN+rVV10 single points on the same structures for 1099 steps of smaller fragments without spin. Its barriers differed from our DFT code's by a mean 0.004 eV (0.6% of their mean size), and by at most 0.03."], "outcome": "The top is a saddle that was converged on DFT's forces, with a negative curvature along its mode. DFT relaxations from its two sides gave the structures before and after it. Those could stop at 0.05 eV/Å, so either may be a shelf and no true minimum.", "top_above_the_reactants_eV": {"rev-vdW-DF2": 0.31, "r²SCAN+rVV10": 0.34, "optB88-vdW": 0.41, "RPBE": 0.82, "range": "0.51 eV, 109% of their mean size (0.10 eV without RPBE)"}, "top_above_the_free_molecule_eV": {"rev-vdW-DF2": -0.06, "r²SCAN+rVV10": -0.08, "optB88-vdW": 0.02, "RPBE": 0.94, "range": "1.02 eV, 371% of their mean size (0.10 eV without RPBE)", "signs": "differ, but only by RPBE's"}, "reaction_energy_eV": {"rev-vdW-DF2": -1.9, "r²SCAN+rVV10": -2.01, "optB88-vdW": -1.8, "RPBE": -1.34, "range": "0.67 eV, 38% of their mean size (0.21 eV without RPBE)", "signs": "agree"}, "rates": {"about": "By transition-state theory, at kT/h over the highest in free energy of the top and the two sides, with no tunnelling, diffusion or count of equivalent paths. Where two fragments meet, a constant is per site, and is to be multiplied by both coverages. The adsorbate's atoms vibrate harmonically on a rigid slab, with imaginary modes and those under 50 cm⁻¹ raised to that, which understates the entropy of what is loosely bound.", "°C": [200, 300, 400], "forward": {"rev-vdW-DF2_zero_point_change_to_the_top_eV": -0.14, "rev-vdW-DF2_prefactor_over_the_top_at_300_°C_per_s": "4.5e+11", "log10_rate_constant_per_s": {"rev-vdW-DF2": [9.9, 10.2, 10.4], "r²SCAN+rVV10": [9.6, 10.0, 10.2], "optB88-vdW": [8.8, 9.3, 9.7], "RPBE": [4.5, 5.7, 6.6], "range": [5.4, 4.5, 3.8], "range_without_RPBE": [1.1, 0.9, 0.7]}}, "backward": {"rev-vdW-DF2_zero_point_change_to_the_top_eV": -0.02, "rev-vdW-DF2_prefactor_over_the_top_at_300_°C_per_s": "2.7e+13", "log10_rate_constant_per_s": {"rev-vdW-DF2": [-10.0, -5.9, -3.0], "r²SCAN+rVV10": [-11.5, -7.1, -4.0], "optB88-vdW": [-10.0, -5.9, -2.9], "RPBE": [-9.4, -5.4, -2.5], "range": [2.1, 1.7, 1.5], "range_without_RPBE": [1.5, 1.2, 1.1]}}, "from_the_gas": {"about": "Of an ideal gas that is trapped at every collision, and then either leaves or takes this step, on 15 sites a nm².", "collisions_per_site_and_s_at_10_Pa": [15000.0, 13000.0, 12000.0], "log10_chance_per_collision": {"rev-vdW-DF2": [-1.6, -1.8, -1.9], "r²SCAN+rVV10": [-1.4, -1.6, -1.8], "optB88-vdW": [-2.4, -2.5, -2.5], "RPBE": [-12.3, -10.6, -9.5], "range": [10.9, 9.0, 7.7], "range_without_RPBE": [1.0, 0.9, 0.7]}}}, "in_rev-vdW-DF2": {"apart": {"C2H6*": "no bond to the slab", "C2H5*": "C to 3 Ti; H to 1 Ti (×3); C to 1 Ti", "H*": "H to 3 Ti"}, "along_the_path": {"before": {"eV_against_the_top_on_the_structures_mesh": -0.2, "parting_C5–H8_Å": 1.15, "bonded": "no bond to the slab"}, "top": {"eV_against_the_top_on_the_structures_mesh": 0.0, "parting_C5–H8_Å": 1.47, "bonded": "C to 1 Ti (×2); H to 1 Ti; H to 3 Ti"}, "after": {"eV_against_the_top_on_the_structures_mesh": -1.5, "parting_C5–H8_Å": 2.89, "bonded": "C to 1 Ti; H to 1 Ti (×3); C to 3 Ti"}}, "at_the_top": {"bonds_to_the_slab_Å": {"C1–Ti(s)": [2.49], "H4–Ti(s)": [1.97], "C5–Ti(s)": [2.42], "H8–Ti(s)": [1.85, 1.89, 1.89]}, "own_bonds_Å": {"C1–H2": 1.1, "C1–H3": 1.1, "C1–H4": 1.15, "C1–C5": 1.51, "C5–H6": 1.11, "C5–H7": 1.11}, "bader_charge_e": -0.61, "bader_charges_e": {"C1": -0.03, "H2": 0.05, "H3": 0.05, "H4": -0.06, "C5": -0.19, "H6": -0.01, "H7": -0.01, "H8": -0.41}, "work_function_eV": {"clean": 4.54, "with_it": 4.07}, "d_band_centre_of_the_bonded_atoms_when_clean_eV": 0.95, "moment_of_the_cell_μB": {"clean": 2.07, "with_it": 3.44}, "largest_move_of_a_slab_atom_Å": 0.16, "wavenumbers_cm-1": "914i 95 110 163 236 240 409 672 945 986 1047 1140 1158 1317 1341 1374 1387 1390 1566 2400 2829 2861 2962 3028", "structure_Å": "C1 0.00 0.00 2.42; H2 0.54 -0.71 3.07; H3 -0.34 0.87 3.00; H4 0.86 0.44 1.80; C5 -1.17 -0.68 1.74; H6 -1.24 -1.75 2.01; H7 -2.13 -0.20 2.00; H8 -1.31 -0.78 0.28; Ti(s) 0.26 0.13 -0.05; Ti(s) -1.30 -2.62 -0.20; Ti(s) -2.89 0.15 -0.21"}}, "notes": ["In RPBE the reactant lies above the free molecule at this structure, so that method's rates here mean little.", "No barrier was sought between the gas and its adsorbed state."], "doubts": ["Some of these results are doubtful; see the notes after them."], "notes_on_the_results": {"doubts": ["C2H6* has no spin in r²SCAN+rVV10, which would make the slab a stronger magnet. Its energy includes rev-vdW-DF2's change with spin less the clean slab's, of -0.01 eV.", "C2H6* had the program's warning on its electronic state: unconfirmed state.", "C2H5* has no spin in r²SCAN+rVV10, which would make the slab a stronger magnet. Its energy includes rev-vdW-DF2's change with spin less the clean slab's, of -0.03 eV.", "C2H5* had the program's warning on its electronic state: changed order, unconfirmed state.", "H* has no spin in r²SCAN+rVV10, which would make the slab a stronger magnet. Its energy includes rev-vdW-DF2's change with spin less the clean slab's, of -0.03 eV.", "H* had the program's warning on its electronic state: changed order, unconfirmed state.", "The top has no spin in r²SCAN+rVV10, which would make the slab a stronger magnet. Its energy includes rev-vdW-DF2's change with spin less the clean slab's, of -0.03 eV.", "The top had the program's warning on its electronic state: unconfirmed state."]}, "run_times": ["a search for a fragment's poses with the learned potential PET-MAD (98 atoms): 375 s on 16 vCPUs (Intel Xeon).", "a search for a step's saddles with the learned potential PET-MAD (98 atoms): 1,961 s on 16 vCPUs (Intel Xeon).", "rev-vdW-DF2 search for a saddle and its ends in our DFT code, with the learned potential PET-MAD choosing the steps, 2 runs (98 atoms): 1,955 to 4,021 s each on 16 vCPUs (AMD EPYC).", "rev-vdW-DF2 relaxation of a slab in our DFT code (90 atoms): 360 s on 16 vCPUs (AMD EPYC).", "rev-vdW-DF2 single point on a slab in our DFT code, with a search for lower electronic states, 5 runs (90 to 98 atoms): 38 to 9,352 s each on 16 vCPUs (AMD EPYC, Intel Xeon).", "r²SCAN+rVV10 single point on a slab in our DFT code, with a search for lower electronic states, 2 runs (90 to 98 atoms): 202 to 334 s each on 16 vCPUs (AMD EPYC, Intel Xeon).", "optB88-vdW single point on a slab in our DFT code, with a search for lower electronic states, 2 runs (90 to 98 atoms): 889 to 1,120 s each on 16 vCPUs (AMD EPYC, Intel Xeon).", "RPBE single point on a slab in our DFT code, with a search for lower electronic states, 2 runs (90 to 98 atoms): 987 to 1,175 s each on 16 vCPUs (AMD EPYC).", "searches for saddles and their ends with a learned potential, and not DFT (98 atoms): 29 s on one shared H100.", "rev-vdW-DF2 force constants of an adsorbate by finite differences in our DFT code, 2 runs (98 atoms): 971 to 1,127 s each on 16 vCPUs (AMD EPYC)."]}